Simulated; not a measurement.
{"series": "Quadrupole couplings: oxygen vacancies in amorphous InGaZnO₄ of low density (4.75 g/cm³)", "what_changes": "the site", "about": "These values are gathered from the members' own records, and the series may have further members that aren't given here. A pair of members is compared in the methods that have both. The methods disagree on it if two put it in opposite orders, each by more than any stated margin, and it's otherwise too close to tell if one is within that margin. Signs are counted likewise. A percentage is null where the mean size is within the margin. Agreement between methods doesn't show that they're right.", "quantities": [{"quantity": "the size of ¹¹⁵In's C_Q at a metal with a share of the trapped electrons at charge 0, in MHz", "methods_and_checks": ["Plane-wave PAW DFT in VASP 6.6.1, with the potentials In_d, Ga_d_GW, Zn, O and H, at 450 eV, in a periodic amorphous cell of about 72 metal atoms, made self-consistent at the one k-point (¼, ¼, ¼). Each run begins with a rough one in PBEsol, which in a charged cell gives a BRMIX warning, as it starts from neutral atoms. Every run is a single point at a structure that r²SCAN relaxed in our DFT code, in a cell that a learned potential had quenched. A defect's structure is a minimum from a search about one site. It needn't be the lowest there, nor its charge the stable one. The cell has one defect for about 100 O, and a uniform background cancels any charge. Its O are matched to the perfect film's by the least movement, which also names any vacant site, and a distance from the defect is from the nearest of that site and its H. r²SCAN and LAK are meta-GGAs, and HSE06 is a screened hybrid. A quadrupole coupling, as NMR sees it, is C_Q = eQV_zz/h, where V_zz is the largest principal value in size of the electric field gradient at the nucleus, with the atoms at rest and no spin. η is that tensor's asymmetry, from 0 to 1, and near 1 the sign of C_Q means little. Q is 2.85783 for ²H, −25.58 for ¹⁷O, 772 for ¹¹⁵In, 107 for ⁷¹Ga and 122 for ⁶⁷Zn, in mb (Pyykkö, Mol. Phys. 116, 1328, 2018), the last good to 8%. The cores are frozen, so their polarisation is left out. The atoms described are any H, any hydroxyl's O, the nearest metal to any H on metal and, where electrons are trapped, the nearby metal or pair of metals whose spheres gain most s electrons in r²SCAN. Beside an H, those must also match the metals that hold the electrons in our DFT code. If that leaves no O or no metal, the most changed one is added, which is that within 4 Å whose 1s level the defect moves most, up or down. In, Ga and Zn count as bonded to O within 2.65, 2.35 and 2.5 Å, and to H within 2.45, 2.2 and 2.25, and H to O within 1.3. Against PySCF's r²SCAN with all electrons in 11 small molecules, the gradients at In, Ga and Zn were on average 10 to 12% too small with the usual potentials, and 2 to 4% with semicore ones, which free the next s and p shells. With either they were about 4% too small at O, and 3% too large at H. In four cells of amorphous InGaZnO₄, semicore potentials raised In's by 10%, Ga's by 9% and Zn's by 4%. No value here is corrected for that. In five defects' cells with the usual potentials, a cutoff of 600 eV or four k-points moved an element's in r²SCAN by under 1% on average. No larger cell was tried, and no second code has repeated a film. Against seven measured couplings of Zn, Ga and O in crystalline oxides and hydroxides, r²SCAN's median miss was 20%, which misses our bar of 15%, LAK's 20% and HSE06's 18%. r²SCAN's were 20 to 26% too small at three Ga, 43% at the one Zn, and up to 17% too large at three O. With semicore potentials, which we tried afterwards, its median miss was 18%. We found none at In or H, or in a film."], "members": [{"member": "cell 1, site 100, In 8 (3 O)", "r²SCAN": 320.0, "LAK": 326.0, "HSE06": 342.0}, {"member": "cell 1, site 143, In 14 (3 O)", "r²SCAN": 119.0, "LAK": 123.0, "HSE06": 129.0}, {"member": "cell 1, site 143, In 22 (4 O)", "r²SCAN": 207.0, "LAK": 209.0, "HSE06": 228.0}, {"member": "cell 1, site 149, In 1 (3 O)", "note": "Its form leaves a lasting rearrangement of the film.", "r²SCAN": 337.0, "LAK": 343.0, "HSE06": 362.0}, {"note": "Its form leaves a lasting rearrangement of the film."}, {"member": "cell 2, site 107, In 7 (3 O)", "note": "Its form leaves a lasting rearrangement of the film.", "r²SCAN": 445.0, "LAK": 436.0, "HSE06": 471.0}, {"member": "cell 2, site 110, In 15 (4 O)", "note": "Its form relaxes to another structure in HSE06.", "r²SCAN": 235.0, "LAK": 242.0, "HSE06": 250.0}, {"member": "cell 2, site 127, In 16 (4 O)", "r²SCAN": 150.0, "LAK": 153.0, "HSE06": 162.0}, {"member": "cell 3, site 119, In 8 (4 O)", "note": "Its form leaves a lasting rearrangement of the film.", "r²SCAN": 196.0, "LAK": 210.0, "HSE06": 212.0}, {"LAK": 230.0, "HSE06": 245.0}, {"r²SCAN": 245.0, "HSE06": 259.0}, {"member": "cell 3, site 92, In 18 (4 O)", "r²SCAN": 392.0, "LAK": 395.0, "HSE06": 417.0}, {"member": "cell 3, site 92, In 23 (4 O)", "r²SCAN": 293.0, "LAK": 298.0, "HSE06": 308.0}, {"member": "cell 4, site 78, In 6 (4 O)"}, {"member": "cell 4, site 97, In 13 (3 O)", "r²SCAN": 377.0, "LAK": 378.0, "HSE06": 403.0}, {"member": "cell 4, site 97, In 18 (3 O)", "r²SCAN": 307.0, "LAK": 310.0, "HSE06": 325.0}, {"member": "cell 5, site 103, In 8 (3 O)", "r²SCAN": 381.0, "LAK": 391.0, "HSE06": 404.0}, {"member": "cell 5, site 116, In 16 (4 O)", "r²SCAN": 199.0, "LAK": 212.0}, {"member": "cell 5, site 116, In 4 (4 O)", "r²SCAN": 124.0, "LAK": 113.0, "HSE06": 128.0}, {"member": "cell 5, site 150, In 23 (4 O)", "r²SCAN": 122.0, "LAK": 127.0, "HSE06": 132.0}, {"member": "cell 5, site 161, In 19 (4 O)", "r²SCAN": 232.0, "LAK": 234.0, "HSE06": 245.0}, {"member": "cell 6, site 152, In 19 (3 O)", "r²SCAN": 313.0, "LAK": 316.0, "HSE06": 333.0}, {"r²SCAN": 173.0, "LAK": 172.0, "HSE06": 182.0}, {"r²SCAN": 112.0, "LAK": 119.0, "HSE06": 123.0}, {"member": "cell 7, site 124, In 0 (5 O)", "r²SCAN": 329.0, "LAK": 342.0, "HSE06": 345.0}, {"member": "cell 7, site 124, In 12 (3 O)", "r²SCAN": 129.0, "HSE06": 138.0}, {"member": "cell 7, site 130, In 20 (4 O)", "note": "Its form lies over another that a wider search found at its site.", "r²SCAN": 258.0, "LAK": 255.0, "HSE06": 275.0}, {"member": "cell 7, site 130, from a later search, In 20 (3 O)", "note": "Its form leaves a lasting rearrangement of the film.", "r²SCAN": 264.0, "LAK": 271.0, "HSE06": 284.0}, {"member": "cell 7, site 148, In 17 (4 O)", "r²SCAN": 248.0, "LAK": 257.0, "HSE06": 267.0}, {"member": "cell 7, site 149, In 15 (3 O)", "r²SCAN": 353.0, "LAK": 355.0, "HSE06": 377.0}, {"member": "cell 8, site 114, In 8 (3 O)", "note": "Its form leaves a lasting rearrangement of the film.", "r²SCAN": 259.0, "LAK": 266.0, "HSE06": 282.0}, {"note": "Its form leaves a lasting rearrangement of the film.", "r²SCAN": 347.0, "LAK": 353.0, "HSE06": 369.0}, {"member": "cell 8, site 152, In 11 (3 O)", "r²SCAN": 247.0, "LAK": 248.0, "HSE06": 271.0}, {"member": "cell 8, site 99, In 16 (3 O)", "r²SCAN": 296.0, "LAK": 300.0, "HSE06": 317.0}]}, {"quantity": "the size of ¹⁷O's C_Q at the most changed O within 4 Å at charge +2, in MHz", "methods_and_checks": ["Plane-wave PAW DFT in VASP 6.6.1, with the potentials In_d, Ga_d_GW, Zn, O and H, at 450 eV, in a periodic amorphous cell of about 72 metal atoms, made self-consistent at the one k-point (¼, ¼, ¼). Each run begins with a rough one in PBEsol, which in a charged cell gives a BRMIX warning, as it starts from neutral atoms. Every run is a single point at a structure that r²SCAN relaxed in our DFT code, in a cell that a learned potential had quenched. A defect's structure is a minimum from a search about one site. It needn't be the lowest there, nor its charge the stable one. The cell has one defect for about 100 O, and a uniform background cancels any charge. Its O are matched to the perfect film's by the least movement, which also names any vacant site, and a distance from the defect is from the nearest of that site and its H. r²SCAN and LAK are meta-GGAs, and HSE06 is a screened hybrid. A quadrupole coupling, as NMR sees it, is C_Q = eQV_zz/h, where V_zz is the largest principal value in size of the electric field gradient at the nucleus, with the atoms at rest and no spin. η is that tensor's asymmetry, from 0 to 1, and near 1 the sign of C_Q means little. Q is 2.85783 for ²H, −25.58 for ¹⁷O, 772 for ¹¹⁵In, 107 for ⁷¹Ga and 122 for ⁶⁷Zn, in mb (Pyykkö, Mol. Phys. 116, 1328, 2018), the last good to 8%. The cores are frozen, so their polarisation is left out. The atoms described are any H, any hydroxyl's O, the nearest metal to any H on metal and, where electrons are trapped, the nearby metal or pair of metals whose spheres gain most s electrons in r²SCAN. Beside an H, those must also match the metals that hold the electrons in our DFT code. If that leaves no O or no metal, the most changed one is added, which is that within 4 Å whose 1s level the defect moves most, up or down. In, Ga and Zn count as bonded to O within 2.65, 2.35 and 2.5 Å, and to H within 2.45, 2.2 and 2.25, and H to O within 1.3. Against PySCF's r²SCAN with all electrons in 11 small molecules, the gradients at In, Ga and Zn were on average 10 to 12% too small with the usual potentials, and 2 to 4% with semicore ones, which free the next s and p shells. With either they were about 4% too small at O, and 3% too large at H. In four cells of amorphous InGaZnO₄, semicore potentials raised In's by 10%, Ga's by 9% and Zn's by 4%. No value here is corrected for that. In five defects' cells with the usual potentials, a cutoff of 600 eV or four k-points moved an element's in r²SCAN by under 1% on average. No larger cell was tried, and no second code has repeated a film. Against seven measured couplings of Zn, Ga and O in crystalline oxides and hydroxides, r²SCAN's median miss was 20%, which misses our bar of 15%, LAK's 20% and HSE06's 18%. r²SCAN's were 20 to 26% too small at three Ga, 43% at the one Zn, and up to 17% too large at three O. With semicore potentials, which we tried afterwards, its median miss was 18%. We found none at In or H, or in a film."], "members": [{"note": "Its form lies over another that a wider search found at its site.", "r²SCAN": 1.93, "LAK": 1.78, "HSE06": 1.96}, {"member": "cell 1, site 100, from a later search, O 90 (InGa2)", "note": "Its form leaves a lasting rearrangement of the film.", "r²SCAN": 4.55, "LAK": 4.26, "HSE06": 4.77}, {"member": "cell 1, site 143, O 161 (In2Zn)", "note": "Its form lies over another that a wider search found at its site.", "r²SCAN": 6.12, "LAK": 5.73, "HSE06": 6.32}, {"member": "cell 1, site 149, O 81 (In3Zn)", "note": "Its form leaves a lasting rearrangement of the film.", "r²SCAN": 6.25, "LAK": 5.8, "HSE06": 6.47}, {"note": "Its form leaves a lasting rearrangement of the film.", "r²SCAN": 5.5, "LAK": 5.17, "HSE06": 5.7}, {"member": "cell 2, site 107, O 105 (In2Ga)", "r²SCAN": 4.41, "LAK": 4.19, "HSE06": 4.46}, {"member": "cell 2, site 110, O 86 (InGaZn)", "r²SCAN": 5.65, "LAK": 5.29, "HSE06": 5.85}, {"r²SCAN": 6.26, "LAK": 5.85, "HSE06": 6.46}, {"r²SCAN": 5.28, "LAK": 4.96, "HSE06": 5.46}, {"member": "cell 3, site 119, O 85 (In2Zn2)", "r²SCAN": 1.95, "LAK": 1.77, "HSE06": 2.07}, {"note": "Its form lies over another that a wider search found at its site."}, {"note": "Its form leaves a lasting rearrangement of the film.", "r²SCAN": 4.63, "LAK": 4.25, "HSE06": 4.89}, {"member": "cell 3, site 92, O 96 (In4)", "note": "Its form lies over another that a wider search found at its site.", "r²SCAN": 3.13, "LAK": 2.98, "HSE06": 3.26}, {"member": "cell 3, site 92, from a later search, O 124 (In2Ga)", "note": "Its form leaves a lasting rearrangement of the film.", "LAK": 5.52, "HSE06": 6.29}, {"member": "cell 4, site 149, O 142 (GaZn2)", "note": "Its form lies over another that a wider search found at its site.", "r²SCAN": 5.48, "LAK": 4.97, "HSE06": 5.68}, {"member": "cell 4, site 149, from a later search, O 132 (Zn4)", "r²SCAN": 2.31, "LAK": 2.24, "HSE06": 2.39}, {"member": "cell 4, site 78, O 77 (Ga2Zn)", "r²SCAN": 4.6, "LAK": 4.1, "HSE06": 4.77}, {"member": "cell 4, site 97, O 89 (InGaZn)", "note": "Its form leaves a lasting rearrangement of the film.", "r²SCAN": 4.87, "LAK": 4.56, "HSE06": 5.01}, {"member": "cell 5, site 103, O 80 (In3Zn)", "note": "Its form leaves a lasting rearrangement of the film. Its form relaxes to another structure in HSE06.", "r²SCAN": 2.61, "LAK": 2.5, "HSE06": 2.79}, {"member": "cell 5, site 116, O 111 (In3Zn)", "note": "Its form leaves a lasting rearrangement of the film. Its form relaxes to another structure in HSE06.", "r²SCAN": 1.95, "LAK": 1.9, "HSE06": 1.95}, {"member": "cell 5, site 150, O 86 (In2Ga)", "r²SCAN": 6.16, "LAK": 5.62, "HSE06": 6.42}, {"member": "cell 5, site 161, O 161 (InGa2)", "r²SCAN": 6.73, "LAK": 6.34, "HSE06": 6.92}, {"note": "Its form lies over another that a wider search found at its site.", "r²SCAN": 2.65, "LAK": 2.48, "HSE06": 2.74}, {"member": "cell 6, site 152, O 89 (InGa2)", "note": "Its form leaves a lasting rearrangement of the film.", "r²SCAN": 5.02, "LAK": 4.62, "HSE06": 5.21}, {"note": "Its form leaves a lasting rearrangement of the film. Its form lies over another that a wider search found at its site.", "r²SCAN": 6.51, "LAK": 6.04, "HSE06": 6.82}, {"member": "cell 6, site 84, O 94 (InGaZn)", "note": "Its form lies over another that a wider search found at its site.", "r²SCAN": 6.11, "LAK": 5.58, "HSE06": 6.3}, {"member": "cell 7, site 124, O 115 (In2Ga)", "note": "Its form lies over another that a wider search found at its site.", "r²SCAN": 5.23, "LAK": 4.84}, {"member": "cell 7, site 124, from a later search, O 90 (InGa2)", "note": "Its form leaves a lasting rearrangement of the film.", "r²SCAN": 2.67, "LAK": 2.43, "HSE06": 2.83}, {"member": "cell 7, site 130, O 120 (Ga2Zn)", "note": "Its form leaves a lasting rearrangement of the film.", "r²SCAN": 5.64, "LAK": 5.44, "HSE06": 5.79}, {"note": "Its form leaves a lasting rearrangement of the film. Its form lies over another that a wider search found at its site.", "r²SCAN": 4.68, "LAK": 4.41, "HSE06": 4.88}, {"member": "cell 7, site 148, from a later search, O 151 (InGaZn2)", "note": "Its form leaves a lasting rearrangement of the film.", "r²SCAN": 3.99, "LAK": 3.79}, {"member": "cell 7, site 149, O 98 (In2GaZn)", "r²SCAN": 3.88, "HSE06": 4.03}, {"member": "cell 8, site 114, O 96 (Ga3)", "note": "Its form leaves a lasting rearrangement of the film.", "r²SCAN": 3.72, "LAK": 3.44, "HSE06": 3.91}, {"r²SCAN": 2.26, "LAK": 2.1, "HSE06": 2.41}, {"member": "cell 8, site 152, O 136 (Ga2Zn)", "note": "Its form leaves a lasting rearrangement of the film. Its form relaxes to another structure in HSE06.", "r²SCAN": 4.67, "LAK": 4.44, "HSE06": 4.7}, {"member": "cell 8, site 99, O 165 (In3Ga)", "note": "Its form leaves a lasting rearrangement of the film.", "r²SCAN": 1.59, "LAK": 1.43, "HSE06": 1.72}]}, {"quantity": "the size of ¹⁷O's C_Q at the most changed O within 4 Å at charge 0, in MHz", "methods_and_checks": ["Plane-wave PAW DFT in VASP 6.6.1, with the potentials In_d, Ga_d_GW, Zn, O and H, at 450 eV, in a periodic amorphous cell of about 72 metal atoms, made self-consistent at the one k-point (¼, ¼, ¼). Each run begins with a rough one in PBEsol, which in a charged cell gives a BRMIX warning, as it starts from neutral atoms. Every run is a single point at a structure that r²SCAN relaxed in our DFT code, in a cell that a learned potential had quenched. A defect's structure is a minimum from a search about one site. It needn't be the lowest there, nor its charge the stable one. The cell has one defect for about 100 O, and a uniform background cancels any charge. Its O are matched to the perfect film's by the least movement, which also names any vacant site, and a distance from the defect is from the nearest of that site and its H. r²SCAN and LAK are meta-GGAs, and HSE06 is a screened hybrid. A quadrupole coupling, as NMR sees it, is C_Q = eQV_zz/h, where V_zz is the largest principal value in size of the electric field gradient at the nucleus, with the atoms at rest and no spin. η is that tensor's asymmetry, from 0 to 1, and near 1 the sign of C_Q means little. Q is 2.85783 for ²H, −25.58 for ¹⁷O, 772 for ¹¹⁵In, 107 for ⁷¹Ga and 122 for ⁶⁷Zn, in mb (Pyykkö, Mol. Phys. 116, 1328, 2018), the last good to 8%. The cores are frozen, so their polarisation is left out. The atoms described are any H, any hydroxyl's O, the nearest metal to any H on metal and, where electrons are trapped, the nearby metal or pair of metals whose spheres gain most s electrons in r²SCAN. Beside an H, those must also match the metals that hold the electrons in our DFT code. If that leaves no O or no metal, the most changed one is added, which is that within 4 Å whose 1s level the defect moves most, up or down. In, Ga and Zn count as bonded to O within 2.65, 2.35 and 2.5 Å, and to H within 2.45, 2.2 and 2.25, and H to O within 1.3. Against PySCF's r²SCAN with all electrons in 11 small molecules, the gradients at In, Ga and Zn were on average 10 to 12% too small with the usual potentials, and 2 to 4% with semicore ones, which free the next s and p shells. With either they were about 4% too small at O, and 3% too large at H. In four cells of amorphous InGaZnO₄, semicore potentials raised In's by 10%, Ga's by 9% and Zn's by 4%. No value here is corrected for that. In five defects' cells with the usual potentials, a cutoff of 600 eV or four k-points moved an element's in r²SCAN by under 1% on average. No larger cell was tried, and no second code has repeated a film. Against seven measured couplings of Zn, Ga and O in crystalline oxides and hydroxides, r²SCAN's median miss was 20%, which misses our bar of 15%, LAK's 20% and HSE06's 18%. r²SCAN's were 20 to 26% too small at three Ga, 43% at the one Zn, and up to 17% too large at three O. With semicore potentials, which we tried afterwards, its median miss was 18%. We found none at In or H, or in a film."], "members": [{"member": "cell 1, site 100, O 79 (In2Ga)", "r²SCAN": 4.92, "LAK": 4.62, "HSE06": 5.15}, {"member": "cell 1, site 143, O 121 (InGaZn)", "r²SCAN": 5.52, "LAK": 5.13, "HSE06": 5.7}, {"member": "cell 1, site 149, O 152 (In3Zn)", "note": "Its form leaves a lasting rearrangement of the film.", "r²SCAN": 2.64, "LAK": 2.5, "HSE06": 2.76}, {"note": "Its form leaves a lasting rearrangement of the film."}, {"member": "cell 2, site 107, O 84 (InGaZn)", "note": "Its form leaves a lasting rearrangement of the film.", "r²SCAN": 4.71, "LAK": 4.28, "HSE06": 4.98}, {"member": "cell 2, site 110, O 161 (In3Ga)", "note": "Its form relaxes to another structure in HSE06.", "r²SCAN": 3.66, "LAK": 3.37, "HSE06": 3.85}, {"member": "cell 2, site 127, O 100 (GaZn2)", "r²SCAN": 3.22, "LAK": 3.06, "HSE06": 3.34}, {"r²SCAN": 5.19, "LAK": 4.82, "HSE06": 5.31}, {"member": "cell 3, site 119, O 85 (In2Zn2)", "note": "Its form leaves a lasting rearrangement of the film.", "r²SCAN": 2.97, "LAK": 2.75, "HSE06": 3.08}, {"r²SCAN": 4.94, "LAK": 4.57, "HSE06": 5.18}, {"LAK": 4.24, "HSE06": 5.07}, {"member": "cell 3, site 92, O 130 (In2Zn)", "r²SCAN": 3.95, "LAK": 3.53, "HSE06": 4.21}, {"member": "cell 4, site 149, O 96 (In2GaZn)", "r²SCAN": 3.89, "LAK": 3.52}, {"member": "cell 4, site 78, O 77 (Ga2Zn)"}, {"member": "cell 4, site 97, O 89 (InGaZn)", "r²SCAN": 4.88, "LAK": 4.48, "HSE06": 5.03}, {"member": "cell 5, site 103, O 140 (In2Ga)", "r²SCAN": 5.24, "LAK": 4.83, "HSE06": 5.53}, {"member": "cell 5, site 116, O 127 (In3)", "r²SCAN": 3.84, "LAK": 3.63, "HSE06": 3.87}, {"r²SCAN": 2.72, "LAK": 2.46, "HSE06": 2.87}, {"member": "cell 5, site 161, O 139 (In2Zn)", "r²SCAN": 4.99, "LAK": 4.69, "HSE06": 5.1}, {"HSE06": 6.0}, {"member": "cell 6, site 152, O 152 (InZn2)", "r²SCAN": 5.26, "LAK": 4.79, "HSE06": 5.44}, {"r²SCAN": 4.74, "LAK": 4.29, "HSE06": 5.04}, {"member": "cell 7, site 124, O 109 (In2Zn)", "r²SCAN": 4.08, "LAK": 3.77, "HSE06": 4.21}, {"member": "cell 7, site 130, O 87 (Ga3)", "note": "Its form lies over another that a wider search found at its site.", "r²SCAN": 5.64, "LAK": 5.17, "HSE06": 5.86}, {"member": "cell 7, site 130, from a later search, O 112 (In3)", "note": "Its form leaves a lasting rearrangement of the film.", "r²SCAN": 5.61, "LAK": 4.95, "HSE06": 5.91}, {"r²SCAN": 5.12, "LAK": 4.76, "HSE06": 5.28}, {"member": "cell 7, site 149, O 142 (InGaZn)", "r²SCAN": 4.97, "LAK": 4.61, "HSE06": 5.23}, {"member": "cell 8, site 114, O 163 (In2Ga)", "note": "Its form leaves a lasting rearrangement of the film.", "r²SCAN": 4.9, "LAK": 4.38, "HSE06": 5.15}, {"note": "Its form leaves a lasting rearrangement of the film.", "r²SCAN": 6.23, "LAK": 5.74, "HSE06": 6.43}, {"member": "cell 8, site 152, O 86 (InGaZn2)", "r²SCAN": 3.09, "LAK": 2.92, "HSE06": 3.18}, {"member": "cell 8, site 99, O 78 (Ga2)", "r²SCAN": 5.73, "LAK": 5.45, "HSE06": 5.91}]}, {"quantity": "the size of ⁶⁷Zn's C_Q at a metal with a share of the trapped electrons at charge 0, in MHz", "methods_and_checks": ["Plane-wave PAW DFT in VASP 6.6.1, with the potentials In_d, Ga_d_GW, Zn, O and H, at 450 eV, in a periodic amorphous cell of about 72 metal atoms, made self-consistent at the one k-point (¼, ¼, ¼). Each run begins with a rough one in PBEsol, which in a charged cell gives a BRMIX warning, as it starts from neutral atoms. Every run is a single point at a structure that r²SCAN relaxed in our DFT code, in a cell that a learned potential had quenched. A defect's structure is a minimum from a search about one site. It needn't be the lowest there, nor its charge the stable one. The cell has one defect for about 100 O, and a uniform background cancels any charge. Its O are matched to the perfect film's by the least movement, which also names any vacant site, and a distance from the defect is from the nearest of that site and its H. r²SCAN and LAK are meta-GGAs, and HSE06 is a screened hybrid. A quadrupole coupling, as NMR sees it, is C_Q = eQV_zz/h, where V_zz is the largest principal value in size of the electric field gradient at the nucleus, with the atoms at rest and no spin. η is that tensor's asymmetry, from 0 to 1, and near 1 the sign of C_Q means little. Q is 2.85783 for ²H, −25.58 for ¹⁷O, 772 for ¹¹⁵In, 107 for ⁷¹Ga and 122 for ⁶⁷Zn, in mb (Pyykkö, Mol. Phys. 116, 1328, 2018), the last good to 8%. The cores are frozen, so their polarisation is left out. The atoms described are any H, any hydroxyl's O, the nearest metal to any H on metal and, where electrons are trapped, the nearby metal or pair of metals whose spheres gain most s electrons in r²SCAN. Beside an H, those must also match the metals that hold the electrons in our DFT code. If that leaves no O or no metal, the most changed one is added, which is that within 4 Å whose 1s level the defect moves most, up or down. In, Ga and Zn count as bonded to O within 2.65, 2.35 and 2.5 Å, and to H within 2.45, 2.2 and 2.25, and H to O within 1.3. Against PySCF's r²SCAN with all electrons in 11 small molecules, the gradients at In, Ga and Zn were on average 10 to 12% too small with the usual potentials, and 2 to 4% with semicore ones, which free the next s and p shells. With either they were about 4% too small at O, and 3% too large at H. In four cells of amorphous InGaZnO₄, semicore potentials raised In's by 10%, Ga's by 9% and Zn's by 4%. No value here is corrected for that. In five defects' cells with the usual potentials, a cutoff of 600 eV or four k-points moved an element's in r²SCAN by under 1% on average. No larger cell was tried, and no second code has repeated a film. Against seven measured couplings of Zn, Ga and O in crystalline oxides and hydroxides, r²SCAN's median miss was 20%, which misses our bar of 15%, LAK's 20% and HSE06's 18%. r²SCAN's were 20 to 26% too small at three Ga, 43% at the one Zn, and up to 17% too large at three O. With semicore potentials, which we tried afterwards, its median miss was 18%. We found none at In or H, or in a film."], "members": [{"member": "cell 1, site 100, Zn 53 (2 O)", "r²SCAN": 46.5, "LAK": 47.3, "HSE06": 47.9}, {"member": "cell 1, site 149, Zn 51 (2 O)", "note": "Its form leaves a lasting rearrangement of the film.", "r²SCAN": 43.8, "LAK": 44.4, "HSE06": 45.5}, {"note": "Its form leaves a lasting rearrangement of the film."}, {"member": "cell 2, site 107, Zn 67 (2 O)", "note": "Its form leaves a lasting rearrangement of the film.", "r²SCAN": 46.3, "LAK": 46.4, "HSE06": 47.2}, {"r²SCAN": 19.2, "LAK": 19.7, "HSE06": 20.8}, {"member": "cell 3, site 119, Zn 69 (3 O)", "note": "Its form leaves a lasting rearrangement of the film.", "LAK": 13.1}, {"r²SCAN": 42.8, "LAK": 43.8, "HSE06": 44.6}]}, {"quantity": "the size of ⁶⁷Zn's C_Q at the most changed metal within 4 Å at charge +2, in MHz", "methods_and_checks": ["Plane-wave PAW DFT in VASP 6.6.1, with the potentials In_d, Ga_d_GW, Zn, O and H, at 450 eV, in a periodic amorphous cell of about 72 metal atoms, made self-consistent at the one k-point (¼, ¼, ¼). Each run begins with a rough one in PBEsol, which in a charged cell gives a BRMIX warning, as it starts from neutral atoms. Every run is a single point at a structure that r²SCAN relaxed in our DFT code, in a cell that a learned potential had quenched. A defect's structure is a minimum from a search about one site. It needn't be the lowest there, nor its charge the stable one. The cell has one defect for about 100 O, and a uniform background cancels any charge. Its O are matched to the perfect film's by the least movement, which also names any vacant site, and a distance from the defect is from the nearest of that site and its H. r²SCAN and LAK are meta-GGAs, and HSE06 is a screened hybrid. A quadrupole coupling, as NMR sees it, is C_Q = eQV_zz/h, where V_zz is the largest principal value in size of the electric field gradient at the nucleus, with the atoms at rest and no spin. η is that tensor's asymmetry, from 0 to 1, and near 1 the sign of C_Q means little. Q is 2.85783 for ²H, −25.58 for ¹⁷O, 772 for ¹¹⁵In, 107 for ⁷¹Ga and 122 for ⁶⁷Zn, in mb (Pyykkö, Mol. Phys. 116, 1328, 2018), the last good to 8%. The cores are frozen, so their polarisation is left out. The atoms described are any H, any hydroxyl's O, the nearest metal to any H on metal and, where electrons are trapped, the nearby metal or pair of metals whose spheres gain most s electrons in r²SCAN. Beside an H, those must also match the metals that hold the electrons in our DFT code. If that leaves no O or no metal, the most changed one is added, which is that within 4 Å whose 1s level the defect moves most, up or down. In, Ga and Zn count as bonded to O within 2.65, 2.35 and 2.5 Å, and to H within 2.45, 2.2 and 2.25, and H to O within 1.3. Against PySCF's r²SCAN with all electrons in 11 small molecules, the gradients at In, Ga and Zn were on average 10 to 12% too small with the usual potentials, and 2 to 4% with semicore ones, which free the next s and p shells. With either they were about 4% too small at O, and 3% too large at H. In four cells of amorphous InGaZnO₄, semicore potentials raised In's by 10%, Ga's by 9% and Zn's by 4%. No value here is corrected for that. In five defects' cells with the usual potentials, a cutoff of 600 eV or four k-points moved an element's in r²SCAN by under 1% on average. No larger cell was tried, and no second code has repeated a film. Against seven measured couplings of Zn, Ga and O in crystalline oxides and hydroxides, r²SCAN's median miss was 20%, which misses our bar of 15%, LAK's 20% and HSE06's 18%. r²SCAN's were 20 to 26% too small at three Ga, 43% at the one Zn, and up to 17% too large at three O. With semicore potentials, which we tried afterwards, its median miss was 18%. We found none at In or H, or in a film."], "members": [{"member": "cell 1, site 100, Zn 53 (3 O)", "note": "Its form lies over another that a wider search found at its site.", "r²SCAN": 46.6, "LAK": 47.2, "HSE06": 47.6}, {"member": "cell 1, site 100, from a later search, Zn 67 (4 O)", "note": "Its form leaves a lasting rearrangement of the film.", "r²SCAN": 25.3, "LAK": 25.6, "HSE06": 26.7}, {"note": "Its form leaves a lasting rearrangement of the film.", "r²SCAN": 50.4, "LAK": 51.0, "HSE06": 51.5}, {"member": "cell 2, site 107, Zn 64 (3 O)", "r²SCAN": 48.8, "LAK": 48.1, "HSE06": 52.1}, {"r²SCAN": 57.5, "LAK": 58.1, "HSE06": 58.3}, {"member": "cell 3, site 119, Zn 69 (3 O)", "r²SCAN": 57.1, "LAK": 58.0, "HSE06": 57.6}, {"member": "cell 4, site 149, Zn 70 (4 O)", "note": "Its form lies over another that a wider search found at its site.", "r²SCAN": 14.7, "LAK": 15.0, "HSE06": 15.3}, {"member": "cell 4, site 149, from a later search, Zn 50 (3 O)", "r²SCAN": 53.7, "LAK": 54.7, "HSE06": 54.3}, {"member": "cell 4, site 97, Zn 71 (3 O)", "note": "Its form leaves a lasting rearrangement of the film.", "r²SCAN": 54.5, "LAK": 55.3, "HSE06": 55.3}, {"member": "cell 7, site 124, from a later search, Zn 70 (4 O)", "note": "Its form leaves a lasting rearrangement of the film.", "r²SCAN": 45.1, "LAK": 46.0, "HSE06": 45.6}, {"member": "cell 7, site 148, Zn 52 (3 O)", "note": "Its form leaves a lasting rearrangement of the film. Its form lies over another that a wider search found at its site.", "r²SCAN": 53.5, "LAK": 54.6, "HSE06": 54.4}, {"member": "cell 7, site 148, from a later search, Zn 52 (4 O)", "note": "Its form leaves a lasting rearrangement of the film.", "r²SCAN": 26.4, "LAK": 26.6, "HSE06": 27.5}, {"member": "cell 7, site 149, Zn 57 (3 O)", "r²SCAN": 52.4, "LAK": 53.1, "HSE06": 52.9}, {"member": "cell 8, site 99, Zn 50 (3 O)", "note": "Its form leaves a lasting rearrangement of the film.", "r²SCAN": 48.1, "LAK": 48.6, "HSE06": 49.9}], "agreement": {"margin": 0.2, "all methods": {"on_each_member's_sign": {"agree": 14, "disagree": 0}, "on_each_pair's_order": {"agree": 87, "disagree": 2, "too_close_to_tell": 2}}, "LAK against r²SCAN": {"on_each_member's_sign": {"agree": 14, "disagree": 0}, "on_each_pair's_order": {"agree": 88, "disagree": 1, "too_close_to_tell": 2}, "mean_difference": 0.557, "mean_absolute_difference_as_percent_of_the_mean_size": 1.5, "mean_absolute_difference_in_changes_between_members_as_percent_of_their_mean_size": 3.4}, "HSE06 against r²SCAN": {"on_each_member's_sign": {"agree": 14, "disagree": 0}, "on_each_pair's_order": {"agree": 89, "disagree": 1, "too_close_to_tell": 1}, "mean_difference": 1.06, "mean_absolute_difference_as_percent_of_the_mean_size": 2.3, "mean_absolute_difference_in_changes_between_members_as_percent_of_their_mean_size": 5.2}}}, {"quantity": "the size of ¹¹⁵In's C_Q at the most changed metal within 4 Å at charge +2, in MHz", "methods_and_checks": ["Plane-wave PAW DFT in VASP 6.6.1, with the potentials In_d, Ga_d_GW, Zn, O and H, at 450 eV, in a periodic amorphous cell of about 72 metal atoms, made self-consistent at the one k-point (¼, ¼, ¼). Each run begins with a rough one in PBEsol, which in a charged cell gives a BRMIX warning, as it starts from neutral atoms. Every run is a single point at a structure that r²SCAN relaxed in our DFT code, in a cell that a learned potential had quenched. A defect's structure is a minimum from a search about one site. It needn't be the lowest there, nor its charge the stable one. The cell has one defect for about 100 O, and a uniform background cancels any charge. Its O are matched to the perfect film's by the least movement, which also names any vacant site, and a distance from the defect is from the nearest of that site and its H. r²SCAN and LAK are meta-GGAs, and HSE06 is a screened hybrid. A quadrupole coupling, as NMR sees it, is C_Q = eQV_zz/h, where V_zz is the largest principal value in size of the electric field gradient at the nucleus, with the atoms at rest and no spin. η is that tensor's asymmetry, from 0 to 1, and near 1 the sign of C_Q means little. Q is 2.85783 for ²H, −25.58 for ¹⁷O, 772 for ¹¹⁵In, 107 for ⁷¹Ga and 122 for ⁶⁷Zn, in mb (Pyykkö, Mol. Phys. 116, 1328, 2018), the last good to 8%. The cores are frozen, so their polarisation is left out. The atoms described are any H, any hydroxyl's O, the nearest metal to any H on metal and, where electrons are trapped, the nearby metal or pair of metals whose spheres gain most s electrons in r²SCAN. Beside an H, those must also match the metals that hold the electrons in our DFT code. If that leaves no O or no metal, the most changed one is added, which is that within 4 Å whose 1s level the defect moves most, up or down. In, Ga and Zn count as bonded to O within 2.65, 2.35 and 2.5 Å, and to H within 2.45, 2.2 and 2.25, and H to O within 1.3. Against PySCF's r²SCAN with all electrons in 11 small molecules, the gradients at In, Ga and Zn were on average 10 to 12% too small with the usual potentials, and 2 to 4% with semicore ones, which free the next s and p shells. With either they were about 4% too small at O, and 3% too large at H. In four cells of amorphous InGaZnO₄, semicore potentials raised In's by 10%, Ga's by 9% and Zn's by 4%. No value here is corrected for that. In five defects' cells with the usual potentials, a cutoff of 600 eV or four k-points moved an element's in r²SCAN by under 1% on average. No larger cell was tried, and no second code has repeated a film. Against seven measured couplings of Zn, Ga and O in crystalline oxides and hydroxides, r²SCAN's median miss was 20%, which misses our bar of 15%, LAK's 20% and HSE06's 18%. r²SCAN's were 20 to 26% too small at three Ga, 43% at the one Zn, and up to 17% too large at three O. With semicore potentials, which we tried afterwards, its median miss was 18%. We found none at In or H, or in a film."], "members": [{"member": "cell 1, site 143, In 14 (4 O)", "note": "Its form lies over another that a wider search found at its site.", "r²SCAN": 392.0, "LAK": 382.0, "HSE06": 416.0}, {"member": "cell 1, site 149, In 1 (4 O)", "note": "Its form leaves a lasting rearrangement of the film.", "r²SCAN": 326.0, "LAK": 320.0, "HSE06": 343.0}, {"member": "cell 2, site 110, In 14 (5 O)", "r²SCAN": 199.0, "LAK": 196.0, "HSE06": 211.0}, {"member": "cell 2, site 127, In 16 (4 O)", "r²SCAN": 341.0, "LAK": 334.0, "HSE06": 358.0}, {"note": "Its form leaves a lasting rearrangement of the film.", "r²SCAN": 610.0, "LAK": 594.0, "HSE06": 646.0}, {"member": "cell 3, site 92, In 21 (5 O)", "note": "Its form lies over another that a wider search found at its site.", "r²SCAN": 174.0, "LAK": 171.0, "HSE06": 186.0}, {"member": "cell 3, site 92, from a later search, In 23 (5 O)", "note": "Its form leaves a lasting rearrangement of the film.", "r²SCAN": 259.0, "HSE06": 272.0}, {"member": "cell 5, site 103, In 21 (4 O)", "note": "Its form leaves a lasting rearrangement of the film. Its form relaxes to another structure in HSE06.", "r²SCAN": 273.0, "LAK": 269.0, "HSE06": 294.0}, {"member": "cell 5, site 116, In 16 (4 O)", "note": "Its form leaves a lasting rearrangement of the film. Its form relaxes to another structure in HSE06.", "r²SCAN": 322.0, "LAK": 317.0, "HSE06": 343.0}, {"member": "cell 5, site 150, In 23 (4 O)", "r²SCAN": 235.0, "LAK": 228.0, "HSE06": 252.0}, {"member": "cell 5, site 161, In 19 (5 O)", "r²SCAN": 252.0, "LAK": 248.0, "HSE06": 267.0}, {"note": "Its form lies over another that a wider search found at its site.", "r²SCAN": 373.0, "LAK": 364.0, "HSE06": 397.0}, {"note": "Its form leaves a lasting rearrangement of the film. Its form lies over another that a wider search found at its site.", "r²SCAN": 434.0, "LAK": 428.0, "HSE06": 467.0}, {"member": "cell 8, site 152, In 11 (4 O)", "note": "Its form leaves a lasting rearrangement of the film. Its form relaxes to another structure in HSE06.", "r²SCAN": 467.0, "LAK": 459.0, "HSE06": 495.0}]}, {"quantity": "the size of ⁷¹Ga's C_Q at a metal with a share of the trapped electrons at charge 0, in MHz", "methods_and_checks": ["Plane-wave PAW DFT in VASP 6.6.1, with the potentials In_d, Ga_d_GW, Zn, O and H, at 450 eV, in a periodic amorphous cell of about 72 metal atoms, made self-consistent at the one k-point (¼, ¼, ¼). Each run begins with a rough one in PBEsol, which in a charged cell gives a BRMIX warning, as it starts from neutral atoms. Every run is a single point at a structure that r²SCAN relaxed in our DFT code, in a cell that a learned potential had quenched. A defect's structure is a minimum from a search about one site. It needn't be the lowest there, nor its charge the stable one. The cell has one defect for about 100 O, and a uniform background cancels any charge. Its O are matched to the perfect film's by the least movement, which also names any vacant site, and a distance from the defect is from the nearest of that site and its H. r²SCAN and LAK are meta-GGAs, and HSE06 is a screened hybrid. A quadrupole coupling, as NMR sees it, is C_Q = eQV_zz/h, where V_zz is the largest principal value in size of the electric field gradient at the nucleus, with the atoms at rest and no spin. η is that tensor's asymmetry, from 0 to 1, and near 1 the sign of C_Q means little. Q is 2.85783 for ²H, −25.58 for ¹⁷O, 772 for ¹¹⁵In, 107 for ⁷¹Ga and 122 for ⁶⁷Zn, in mb (Pyykkö, Mol. Phys. 116, 1328, 2018), the last good to 8%. The cores are frozen, so their polarisation is left out. The atoms described are any H, any hydroxyl's O, the nearest metal to any H on metal and, where electrons are trapped, the nearby metal or pair of metals whose spheres gain most s electrons in r²SCAN. Beside an H, those must also match the metals that hold the electrons in our DFT code. If that leaves no O or no metal, the most changed one is added, which is that within 4 Å whose 1s level the defect moves most, up or down. In, Ga and Zn count as bonded to O within 2.65, 2.35 and 2.5 Å, and to H within 2.45, 2.2 and 2.25, and H to O within 1.3. Against PySCF's r²SCAN with all electrons in 11 small molecules, the gradients at In, Ga and Zn were on average 10 to 12% too small with the usual potentials, and 2 to 4% with semicore ones, which free the next s and p shells. With either they were about 4% too small at O, and 3% too large at H. In four cells of amorphous InGaZnO₄, semicore potentials raised In's by 10%, Ga's by 9% and Zn's by 4%. No value here is corrected for that. In five defects' cells with the usual potentials, a cutoff of 600 eV or four k-points moved an element's in r²SCAN by under 1% on average. No larger cell was tried, and no second code has repeated a film. Against seven measured couplings of Zn, Ga and O in crystalline oxides and hydroxides, r²SCAN's median miss was 20%, which misses our bar of 15%, LAK's 20% and HSE06's 18%. r²SCAN's were 20 to 26% too small at three Ga, 43% at the one Zn, and up to 17% too large at three O. With semicore potentials, which we tried afterwards, its median miss was 18%. We found none at In or H, or in a film."], "members": [{"member": "cell 2, site 110, Ga 40 (3 O)", "note": "Its form relaxes to another structure in HSE06.", "r²SCAN": 11.8, "LAK": 12.2}, {"member": "cell 2, site 127, Ga 46 (3 O)", "r²SCAN": 25.4, "LAK": 26.3, "HSE06": 26.5}, {"r²SCAN": 25.5, "LAK": 26.2, "HSE06": 26.8}, {"r²SCAN": 11.6, "LAK": 11.4, "HSE06": 11.9}, {"member": "cell 4, site 149, Ga 35 (3 O)", "r²SCAN": 27.1, "LAK": 27.6, "HSE06": 28.7}, {"member": "cell 4, site 78, Ga 33 (3 O)"}, {"member": "cell 5, site 150, Ga 28 (3 O)", "r²SCAN": 25.3, "LAK": 26.0, "HSE06": 26.2}, {"member": "cell 5, site 161, Ga 41 (3 O)", "r²SCAN": 10.0, "LAK": 9.8, "HSE06": 10.4}, {"member": "cell 6, site 152, Ga 33 (3 O)", "r²SCAN": 17.6, "LAK": 18.3, "HSE06": 18.2}, {"member": "cell 6, site 84, Ga 35 (3 O)"}, {"member": "cell 7, site 130, Ga 39 (4 O)", "note": "Its form lies over another that a wider search found at its site.", "r²SCAN": 19.4, "LAK": 20.8, "HSE06": 20.4}, {"member": "cell 7, site 130, from a later search, Ga 39 (3 O)", "note": "Its form leaves a lasting rearrangement of the film.", "r²SCAN": 13.5, "LAK": 14.1, "HSE06": 14.1}, {"member": "cell 7, site 148, Ga 44 (3 O)", "r²SCAN": 16.2, "LAK": 16.4}, {"member": "cell 7, site 149, Ga 28 (3 O)", "r²SCAN": 23.5, "HSE06": 24.8}, {"member": "cell 8, site 114, Ga 27 (3 O)", "note": "Its form leaves a lasting rearrangement of the film.", "LAK": 16.4, "HSE06": 16.3}, {"note": "Its form leaves a lasting rearrangement of the film.", "r²SCAN": 10.1, "LAK": 10.4, "HSE06": 10.3}]}, {"quantity": "the size of ⁷¹Ga's C_Q at the most changed metal within 4 Å at charge +2, in MHz", "methods_and_checks": ["Plane-wave PAW DFT in VASP 6.6.1, with the potentials In_d, Ga_d_GW, Zn, O and H, at 450 eV, in a periodic amorphous cell of about 72 metal atoms, made self-consistent at the one k-point (¼, ¼, ¼). Each run begins with a rough one in PBEsol, which in a charged cell gives a BRMIX warning, as it starts from neutral atoms. Every run is a single point at a structure that r²SCAN relaxed in our DFT code, in a cell that a learned potential had quenched. A defect's structure is a minimum from a search about one site. It needn't be the lowest there, nor its charge the stable one. The cell has one defect for about 100 O, and a uniform background cancels any charge. Its O are matched to the perfect film's by the least movement, which also names any vacant site, and a distance from the defect is from the nearest of that site and its H. r²SCAN and LAK are meta-GGAs, and HSE06 is a screened hybrid. A quadrupole coupling, as NMR sees it, is C_Q = eQV_zz/h, where V_zz is the largest principal value in size of the electric field gradient at the nucleus, with the atoms at rest and no spin. η is that tensor's asymmetry, from 0 to 1, and near 1 the sign of C_Q means little. Q is 2.85783 for ²H, −25.58 for ¹⁷O, 772 for ¹¹⁵In, 107 for ⁷¹Ga and 122 for ⁶⁷Zn, in mb (Pyykkö, Mol. Phys. 116, 1328, 2018), the last good to 8%. The cores are frozen, so their polarisation is left out. The atoms described are any H, any hydroxyl's O, the nearest metal to any H on metal and, where electrons are trapped, the nearby metal or pair of metals whose spheres gain most s electrons in r²SCAN. Beside an H, those must also match the metals that hold the electrons in our DFT code. If that leaves no O or no metal, the most changed one is added, which is that within 4 Å whose 1s level the defect moves most, up or down. In, Ga and Zn count as bonded to O within 2.65, 2.35 and 2.5 Å, and to H within 2.45, 2.2 and 2.25, and H to O within 1.3. Against PySCF's r²SCAN with all electrons in 11 small molecules, the gradients at In, Ga and Zn were on average 10 to 12% too small with the usual potentials, and 2 to 4% with semicore ones, which free the next s and p shells. With either they were about 4% too small at O, and 3% too large at H. In four cells of amorphous InGaZnO₄, semicore potentials raised In's by 10%, Ga's by 9% and Zn's by 4%. No value here is corrected for that. In five defects' cells with the usual potentials, a cutoff of 600 eV or four k-points moved an element's in r²SCAN by under 1% on average. No larger cell was tried, and no second code has repeated a film. Against seven measured couplings of Zn, Ga and O in crystalline oxides and hydroxides, r²SCAN's median miss was 20%, which misses our bar of 15%, LAK's 20% and HSE06's 18%. r²SCAN's were 20 to 26% too small at three Ga, 43% at the one Zn, and up to 17% too large at three O. With semicore potentials, which we tried afterwards, its median miss was 18%. We found none at In or H, or in a film."], "members": [{"note": "Its form lies over another that a wider search found at its site."}, {"member": "cell 4, site 78, Ga 33 (3 O)", "r²SCAN": 60.1, "LAK": 60.1, "HSE06": 62.8}, {"member": "cell 6, site 152, Ga 33 (3 O)", "note": "Its form leaves a lasting rearrangement of the film.", "r²SCAN": 60.0, "LAK": 60.1, "HSE06": 62.6}, {"member": "cell 6, site 84, Ga 28 (4 O)", "note": "Its form lies over another that a wider search found at its site.", "r²SCAN": 47.1, "LAK": 47.0, "HSE06": 48.8}, {"member": "cell 7, site 124, Ga 40 (4 O)", "note": "Its form lies over another that a wider search found at its site.", "r²SCAN": 11.7, "LAK": 11.7, "HSE06": 11.9}, {"member": "cell 7, site 130, Ga 37 (4 O)", "note": "Its form leaves a lasting rearrangement of the film.", "r²SCAN": 14.5, "LAK": 14.4, "HSE06": 15.0}, {"member": "cell 8, site 114, Ga 39 (4 O)", "note": "Its form leaves a lasting rearrangement of the film.", "r²SCAN": 30.9, "LAK": 30.9, "HSE06": 31.9}, {"r²SCAN": 24.6, "LAK": 24.6, "HSE06": 25.5}]}]}